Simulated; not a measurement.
{"formula": "BaSrMgSb2", "space_group": "Cmc2_1", "property": "Bader charges", "method": {"name": "r²SCAN+rVV10, with Bader's analysis of the density", "program": "our DFT code", "known_error": "In our tests on over 100 crystals, our DFT code's and VASP's mean charges of an element differed by 0.01 e in the median, and by about 0.3 e at most, in perchlorates, where our DFT code's match a calculation with all the electrons."}, "notes": ["A Bader charge is not an oxidation state: in a salt it's usually smaller, and in an alloy it also counts how the atoms share the space.", "Our own script averages the atoms' charges, and gives any maximum of the density on a bond between two like atoms of a non-metal or metalloid to those atoms.", "The values leave out spin–orbit coupling.", "The remaining notes are on the crystal's structure and ground state.", "Without spin–orbit coupling, a narrow gap in r²SCAN+rVV10 of a compound of Sb, Te, Hg or Tl can be too wide as well as too narrow.", "With spin–orbit coupling a gap in r²SCAN+rVV10 is usually too narrow, so it needn't be nearer the real one than the gap without."], "structure": {"cell": {"a": 4.859, "b": 18.619, "c": 7.819}, "sites": [["Ba", "4a", 0, 0.2013, 0], ["Sr", "4a", 0, 0.0248, 0.3027], ["Mg", "4a", 0, 0.4072, 0.1441], ["Sb", "4a", 0, 0.1652, 0.5544], ["Sb", "4a", 0, 0.4401, 0.5157]], "relaxed_in": "r²SCAN+rVV10", "starting_structure": "a calculated one, made by putting other elements into a structure from the Materials Project or the Crystallography Open Database and relaxing it with the learned potential PET-OMat"}, "values": {"mean_charges_e": {"Ba": 1.34, "Sr": 1.37, "Mg": 1.5, "Sb": -2.1}, "mean_basin_volumes_Å3": {"Ba": 31.9, "Sr": 20.7, "Mg": 8.4, "Sb": 57.9}}, "ground_state": {"method": "r²SCAN+rVV10", "program": "our DFT code", "energy_above_hull_meV_per_atom": 0, "magnetic_order": "none"}, "run_times": {"this_property": ["Our DFT code, r²SCAN+rVV10 single point with Bader charges (10 atoms, 144 k-points): 46 s on 4 vCPUs (AMD EPYC)."]}}